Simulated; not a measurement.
{"formula": "HgCdS2", "space_group": "P2_1/m", "property": "orbital make-up of the electronic states", "method": {"name": "r²SCAN+rVV10, with Löwdin's projections of the states", "program": "our DFT code", "known_error": "In our tests on 61 crystals, our DFT code and VASP agreed within 0.05 eV on a centre and 1 point on a share nine times in ten, but another choice of orbitals often changes a share by 10 to 60% of itself, and typically moves a centre by 0.1 eV, or by 0.3 for an early metal's d and 0.7 for a metal's p."}, "notes": ["Our DFT code projects the states on free atoms' orbitals, made orthogonal by Löwdin's method, and our own script averages over energy, so counts and shares are approximate.", "A shell's centre is the mean energy of the middle 80% of its filled states, over all its element's atoms, and its marks are the means around their 10% and 90% points. Its count includes its share of the bonds, so a formally empty shell has one too.", "In our tests against measurement (in arXiv:1505.05245 and arXiv:2007.11150), r²SCAN put the d states of Zn and Cd 1.6 to 3.2 eV too high.", "Energies are from the valence-band top, and states are counted down to −17 eV. A shell may have gaps between its marks, so its centre is a mean and needn't be a level. Weight in a distant band can pull a mark far out, and the centre too.", "The shares of the highest filled and the lowest empty state are means over any states that are degenerate with them. Those within 0.3 eV can differ, since a flatter band nearby can outweigh that state.", "These states are calculated without spin–orbit coupling, which would split Hg 5d.", "The remaining notes are on the crystal's structure and ground state.", "Without spin–orbit coupling, a narrow gap in r²SCAN+rVV10 of a compound of Sb, Te, Hg or Tl can be too wide as well as too narrow."], "caution": "Some of these results are doubtful; see the notes after them.", "values": {"filled_shells": {"Hg 5d": {"electrons_per_atom": 9.9, "centre_eV": -6.52, "lower_mark_eV": -7.1, "upper_mark_eV": -5.2}, "Cd 4d": {"electrons_per_atom": 10.0, "centre_eV": -8.13, "lower_mark_eV": -8.3, "upper_mark_eV": -7.6}, "S 3p": {"electrons_per_atom": 5.1, "centre_eV": -2.41, "lower_mark_eV": -5.9, "upper_mark_eV": -0.9}}, "shares_within_0.3_eV_of_the_valence_band_top_percent": {"S 3p": 86, "Hg 5d": 9, "Cd 4d": 3, "the rest": 3}, "shares_within_0.3_eV_of_the_conduction_band_bottom_percent": {"S 3p": 33, "Hg 5d": 2, "Cd 4d": 1, "the rest": 64}, "shares_of_the_highest_filled_state_percent": {"S 3p": 86, "Hg 5d": 9, "Cd 4d": 3, "the rest": 2}, "shares_of_the_lowest_empty_state_percent": {"S 3p": 31, "Hg 5d": 2, "Cd 4d": 1, "the rest": 66}}, "structure": {"cell": {"a": 6.265, "b": 3.986, "c": 7.784, "beta": 94.04}, "sites": [["Hg", "2e", -0.0606, 0.25, 0.2155], ["Cd", "2e", 0.5455, 0.25, 0.7134], ["S", "2e", 0.2573, 0.25, 0.9148], ["S", "2e", 0.2679, 0.25, 0.406]], "relaxed_in": "r²SCAN+rVV10", "starting_structure": "a calculated one from the Alexandria database"}, "ground_state": {"method": "r²SCAN+rVV10", "program": "our DFT code", "energy_above_hull_meV_per_atom": 104, "magnetic_order": "none"}, "notes_on_the_results": {"notes": ["The rest of the states lies in shells that aren't named, such as most elements' outer s, or in no orbital, as between the atoms. At the conduction-band bottom it is so large that the named shells are a poor description. Most metals' empty p shells aren't projected on, so their neighbours' counts and shares take in part of that weight.", "The remaining notes are on the crystal's structure and ground state.", "The crystal's relaxation moved far from the starting structure.", "Another structure of this formula, one built by analogy in space group P-4m2, lies 78 meV per atom below the crystal."]}, "run_times": {"this_property": ["Our DFT code, r²SCAN+rVV10 single point with density of states (8 atoms, 160 k-points, 882-point k-mesh for the density of states): 18 s on 16 vCPUs (AMD EPYC)."]}}